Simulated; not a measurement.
{"step": "the O vacancy + H₂ → 2 H on its cations", "site": "a vacancy of O", "place": "0.9 Å into the amorphous HfO₂ from interface 2, amorphous InGa₃Zn₂O₈ over amorphous HfO₂", "stack": "amorphous HfO₂ on amorphous InGa₃Zn₂O₈", "series": ["the reactions of one O vacancy (at O204, a vacancy of O) in a stack of amorphous HfO₂ on amorphous InGa₃Zn₂O₈, by the reagent", "the step the O vacancy + H₂ → 2 H on its cations, at the O vacancy of amorphous HfO₂ in a stack of amorphous HfO₂ on amorphous InGa₃Zn₂O₈, by its depth at interface 2, amorphous InGa₃Zn₂O₈ over amorphous HfO₂", "the O vacancy + H₂ → 2 H on its cations, at the vacancy that O204 leaves in a stack of amorphous HfO₂ on amorphous InGa₃Zn₂O₈, and in stacks made from the same glass, by the channel's share of In among In and Ga"], "model": "The clean cell has 260 atoms and is 11.0 × 11.0 Å in the plane. It repeats 14 Å of amorphous InGa₃Zn₂O₈ and 12 Å of amorphous HfO₂, with no vacuum. The periodic stack has 14 Å of amorphous InGa₃Zn₂O₈ and 12 Å of amorphous HfO₂, with two abrupt interfaces and no hydrogen. Both glasses were melted and quenched together, with walls to keep their cations from mixing, on the learned potential NEP89, and then annealed on the learned potential PET-MAD, while a restraint kept the layers from polarising along the normal. This one was chosen from 8 that r²SCAN relaxed, by their energies, gaps, built-in fields and odd coordinations. It was quenched as InGaZnO₄, and Ga then replaced half of the In, evenly in depth and on the sites with fewer neighbours. r²SCAN aged it by keeping whichever of 601 local disturbances lowered it, and relaxed its atoms and its period at a fixed area. The glass rearranged on that replacement, with atoms moving by up to 2.3 Å, so a site may have other neighbours than in the InGaZnO₄ stack. It is one model of many possible local structures.", "method": "Plane-wave PAW DFT in our DFT code, with waves that fade out about a cutoff of 510 eV and end at 561, the one k-point (¼, ¼, ¼) and 0.01 eV of Gaussian smearing. A model of springs sketched routes for this step, with its possible partners and the sides from which they meet. A learned potential followed those, and proposed 4 routes. The meta-GGA r²SCAN took a single point at each one's top, and relaxed the ends of the lowest 2, with all atoms free in a fixed lattice. It ran a climbing-image nudged elastic band of five inner images on 1 of them. The screened hybrid HSE06 then relaxed that route's ends and band again. The values in the double range-separated hybrid HISS are single points on HSE06's structures. The values in r²SCAN+rVV10 and the GGA RPBE are single points on r²SCAN's structures. The periodic images of each stage's fitted dipole are removed by this study's own model of layered dielectrics. Every functional's start, top and end were solved with a search for lower electronic states. This is one step at one site of one model, and another mechanism can be lower. The energies have no vibrations, tunnelling or temperature.", "known_errors": "Against 10 measured activation energies of H₂'s reaction with dangling bonds and of the H's loss, with zero-point terms, HSE06 was 0.35 eV off on average (16% of their size). That missed our marks, but beat predicting no change between like cases. The others' mean misses were: HISS 0.36 eV (17%), r²SCAN 0.39 eV (18%). At the Si and Ge of a channel, its barriers counted from H₂ in the gas were on average 0.33 eV too low (21%), and its energies to free an H atom 0.48 eV too high (18%). Some of the measured barriers count from H₂ dissolved in the oxide, which could move that first error by 0.1 eV (6%) either way. Those are all in Si, SiGe, SiC or SiO₂, and no other material's, passivant's or step's energy was checked. In 162 cases drawn at random, a wider search from another seed found a top over 0.1 eV lower in r²SCAN for 11, by up to 1.05 eV (65% of its barrier). In 124 cases, VASP's r²SCAN barrier on the same structures differed by 0.01 eV on average (0.9%). A site alone was relaxed once from the clean stack's structure, with no search for lower forms. ", "notes": ["In HSE06 and r²SCAN the program warned that an end may lie above its minimum, which would make the barrier from it too low.", "In HSE06 an atom over 5 Å away moves by over 0.4 Å between the ends, so the energies may include a change in the stack itself.", "In HSE06 the path passes a well of at least 1.16 eV, so it is more than one step, and only one of its tops was climbed.", "In HSE06 the path dips at least 1.16 eV under its start on that side of the top, so the barrier from that dip is higher.", "In r²SCAN the path from the end has to climb at least 0.99 eV out of a well past the top, which is more than its barrier. So no rate is given that way.", "In r²SCAN the path passes a well of at least 0.99 eV, so it is more than one step, and only one of its tops was climbed.", "In r²SCAN the path dips at least 0.99 eV under its start on that side of the top, so the barrier from that dip is higher.", "The two paths differ in whether Ga13–O107, Ga14–O115, In32–O192, In38–O98, Ga40–O123, Zn44–O134, Zn54–O103, Zn59–O121, Zn44–O231, Ga1–O96, Ga14–O121, In32–O233, In38–O123, Zn44–O103, Zn52–H262 and Zn53–H262 change, so some of the functionals' spread may come from that.", "HSE06's end relaxed to another structure than r²SCAN's, with an atom over 0.7 Å away, so their reaction energies and the barriers from there can't be compared.", "In HSE06, HISS, r²SCAN, r²SCAN+rVV10 and RPBE the start has two electrons in the stack's own bands, or on atoms further from the site. Its energy then may depend on this thin cell, so no barrier or reaction energy uses it."], "conventions": "The reaction energy is the end's less the start's. Each is this route's own local minimum, with the reactants or the products side by side, and their lowest form can lie well under it. Atoms keep their numbers in the clean stack, but for added ones and the site's own H, which follow those, and z runs across the layers. Each near atom is given in one periodic image, so a bond may cross the cell's edge. An IAO charge is an atom's charge in our DFT code's intrinsic atomic orbitals.", "bonds_in_HSE06": {"broken": ["Ga13–O107", "Ga14–O115", "In32–O192", "In38–O98", "Ga40–O123", "Zn44–O134", "Zn49–O96", "Zn49–O215", "Zn52–O124", "Zn52–O220", "Zn53–O186", "Zn54–O103", "Zn59–O121", "H261–H262"], "formed": ["Ga1–O96", "Ga10–O231", "Ga14–O121", "In32–O233", "In38–O123", "Zn44–O103", "Zn49–O98", "Zn49–H262", "Zn52–O96", "Zn52–H262", "Zn53–H261", "Zn54–O96", "Hf145–H261", "Hf162–H261"]}, "reverse_barrier_eV": {"HSE06": 1.5, "HISS": 1.86}, "agreement_of_the_functionals": "The hybrids' path and the others' join different structures, so their values can't be compared.", "paths": {"HSE06": {"distance_along_it_angstrom": [0.0, 1.58, 2.97, 4.58, 6.08, 7.66, 9.35], "uncorrected_energy_eV": [0.0, -1.16, -0.92, 0.14, -0.73, -1.08, -1.34], "lengths_angstrom": {"Ga1–O96": [3.79, 3.93, 4.02, 3.59, 3.36, 2.93, 2.16], "Ga10–O231": [2.78, 2.76, 2.51, 2.02, 2.0, 2.03, 2.14], "Ga13–O107": [2.12, 2.08, 2.13, 2.13, 2.09, 2.19, 2.46], "Ga14–O115": [2.28, 2.28, 2.19, 2.24, 2.44, 2.86, 3.16], "Ga14–O121": [2.89, 2.86, 2.97, 3.02, 2.88, 2.36, 1.99], "In32–O192": [2.37, 2.34, 2.44, 2.43, 2.55, 2.92, 3.23], "In32–O233": [2.88, 2.78, 2.81, 2.92, 2.97, 2.55, 2.29], "In38–O98": [2.2, 2.17, 2.36, 2.23, 2.27, 2.47, 2.82], "In38–O123": [2.53, 2.56, 2.39, 2.46, 2.41, 2.33, 2.21], "Ga40–O123": [2.21, 2.21, 2.3, 2.22, 2.27, 2.55, 3.07], "Zn44–O103": [3.42, 3.64, 3.62, 3.35, 2.85, 2.18, 2.05], "Zn44–O134": [2.06, 2.1, 2.16, 2.13, 2.16, 2.38, 2.78], "Zn49–O96": [1.93, 2.07, 2.06, 2.86, 3.25, 3.71, 3.94], "Zn49–O98": [3.1, 3.14, 2.12, 2.01, 1.98, 1.97, 1.95], "Zn49–O215": [2.18, 2.09, 3.18, 3.56, 3.55, 3.49, 3.44], "Zn49–H262": [2.8, 2.33, 2.31, 1.71, 1.59, 1.6, 1.64], "Zn52–O96": [2.85, 3.0, 2.56, 1.96, 1.89, 1.95, 1.98], "Zn52–O124": [2.08, 2.08, 2.1, 2.49, 3.18, 3.44, 3.3], "Zn52–O220": [2.15, 2.07, 2.52, 3.23, 3.65, 3.86, 3.7], "Zn52–H262": [3.85, 3.32, 2.71, 2.28, 2.35, 1.76, 1.76], "Zn53–O186": [2.28, 3.1, 3.15, 3.49, 3.51, 3.41, 3.21], "Zn53–H261": [2.12, 1.67, 1.67, 1.7, 1.72, 1.67, 1.67], "Zn54–O96": [3.15, 3.34, 3.33, 3.12, 2.12, 2.07, 2.18], "Zn54–O103": [2.06, 2.09, 2.14, 2.1, 2.35, 3.09, 3.41], "Zn59–O121": [2.21, 2.21, 2.23, 2.24, 2.25, 2.25, 2.56], "Hf145–H261": [2.91, 2.74, 2.39, 2.32, 2.23, 2.36, 2.35], "Hf162–H261": [2.71, 2.15, 2.21, 2.19, 2.2, 2.23, 2.24], "Hf162–H262": [2.68, 2.89, 3.12, 3.56, 3.44, 3.7, 3.87], "H261–H262": [0.76, 2.02, 2.46, 2.85, 2.5, 2.88, 3.31]}}}, "rates": {"about": "Estimates as (kT/h) exp(−barrier/kT), with any zero-point term above, and with no entropy or tunnelling. They are for atoms that already lie as at that end, so the supply of a reactant isn't in them. A barrier under 0.15 eV has none, nor has a path with no top between its ends, or an end that is held or that lies over a dip. The isotope ratio is from the harmonic partition functions of the modes above. An error of 0.1 eV is a factor of 18 at 125 °C, and of 6 at 400 °C.", "reverse at 125 °C": {"log10_per_second": {"HSE06": -4.8, "HISS": -9.3}, "rate_over_that_with_D_for_every_moving_H": 2.4}, "reverse at 400 °C": {"log10_per_second": {"HSE06": 2.7, "HISS": 0.0}, "rate_over_that_with_D_for_every_moving_H": 1.8}}, "electrons_in_HSE06": {"gap of amorphous InGa₃Zn₂O₈, eV": 2.86, "start": {"iao_charges": {"H261": -0.07, "H262": 0.08, "Zn53": 1.49, "Hf145": 1.55, "Hf162": 1.54}}, "top": {"iao_charges": {"H261": -0.43, "H262": -0.12, "Zn53": 1.41, "Hf145": 1.51, "Hf162": 1.51}, "localised orbitals over the valence edge of amorphous InGa₃Zn₂O₈": [{"eV": 2.57, "spin": "both", "filling": 1.0, "largest_shares": {"H262": 0.21, "Zn49": 0.16, "O96": 0.15, "O110": 0.07}}]}, "end": {"iao_charges": {"H261": -0.45, "H262": -0.59, "Zn53": 1.46, "Hf145": 1.5, "Hf162": 1.52}, "localised orbitals over the valence edge of amorphous InGa₃Zn₂O₈": [{"eV": 0.25, "spin": "both", "filling": 1.0, "largest_shares": {"H262": 0.25, "O96": 0.1, "O102": 0.08, "Zn49": 0.07}}, {"eV": 5.55, "spin": "both", "filling": 0.0, "largest_shares": {"Hf145": 0.15, "Hf141": 0.08, "Hf152": 0.04, "H261": 0.04}}]}}, "ends_in_HSE06": {"start": [{"atom": "H261", "bonds_angstrom": {"H262": 0.758}}, {"atom": "H262", "bonds_angstrom": {"H261": 0.758}}, {"atom": "Zn53", "bonds_angstrom": {"O110": 1.876, "O94": 1.967, "O67": 2.015, "O186": 2.279}, "bond_angles_degrees": [81.7, 87.3, 94.9, 96.3, 123.5, 149.1]}, {"atom": "Hf145", "bonds_angstrom": {"O184": 1.985, "O219": 2.024, "O258": 2.049, "O225": 2.112, "O224": 2.149, "O67": 2.258}}, {"atom": "Hf162", "bonds_angstrom": {"O99": 2.019, "O125": 2.02, "O256": 2.021, "O247": 2.073, "O219": 2.152}}], "end": [{"atom": "H261", "bonds_angstrom": {"Zn53": 1.669, "Hf162": 2.237, "Hf145": 2.345}, "bond_angles_degrees": [105.8, 108.0, 133.7]}, {"atom": "H262", "bonds_angstrom": {"Zn49": 1.645, "Zn52": 1.763}, "bond_angles_degrees": [108.8]}, {"atom": "Zn53", "bonds_angstrom": {"H261": 1.669, "O110": 1.938, "O67": 1.996, "O94": 2.012}, "bond_angles_degrees": [87.0, 87.4, 105.3, 114.4, 118.6, 131.0]}, {"atom": "Hf145", "bonds_angstrom": {"O184": 1.986, "O219": 2.032, "O258": 2.093, "O225": 2.111, "O224": 2.207, "O67": 2.322, "H261": 2.345}}, {"atom": "Hf162", "bonds_angstrom": {"O125": 2.022, "O256": 2.04, "O99": 2.048, "O247": 2.092, "O219": 2.178, "H261": 2.237}}]}, "near_atoms_in_HSE06_angstrom": {"start": {"H262": [1.09, 0.25, -1.21], "O96": [-0.07, -0.91, 0.4], "Zn49": [-0.27, 0.85, 1.16], "Zn52": [1.88, -0.62, 2.46], "Zn46": [-1.55, -1.55, -0.62], "O99": [-0.89, -0.51, -2.31], "Zn53": [0.65, 2.47, -1.57], "O102": [2.61, 0.3, 0.92], "H261": [1.57, 0.56, -1.7], "O110": [0.81, 2.37, 0.29], "Zn50": [0.99, -2.53, 0.15], "O228": [-2.07, 1.44, 1.77], "O98": [-1.85, 2.35, -1.05], "O125": [1.89, -2.01, -1.7], "Ga13": [2.61, 2.19, 0.94], "O215": [0.29, 0.26, 3.18], "Hf162": [0.64, -1.49, -3.19], "In39": [3.47, -1.04, -0.47], "O103": [-0.58, -3.42, 1.35], "O94": [-0.49, 2.45, -3.17], "Zn54": [-2.24, -2.44, 2.07], "O256": [-0.25, -3.29, -2.95], "O124": [1.76, -2.49, 3.37], "O67": [2.23, 2.62, -2.82], "In38": [-2.75, 3.23, 0.75], "O107": [3.99, 2.37, -0.66], "Zn44": [0.73, 4.58, 0.36], "O225": [4.24, 0.07, -2.09], "Ga1": [0.44, -3.79, 2.82], "Hf169": [-1.72, 4.0, -2.29], "O134": [-1.14, 4.64, 1.22], "O219": [2.12, -0.36, -4.26], "Hf145": [3.51, 1.05, -3.81], "O220": [3.81, -0.42, 3.39], "O247": [-0.07, -1.43, -5.14], "O186": [0.1, 4.68, -1.6], "Ga40": [-0.92, 4.46, 3.09], "O231": [2.7, 4.34, 0.68], "O123": [-2.86, 3.44, 3.28], "Hf141": [0.92, 3.12, -4.69], "Ga14": [1.13, -2.43, 5.2], "In32": [3.42, -4.64, 0.23], "O106": [2.28, -3.72, -4.06], "Ga10": [5.28, 3.29, 0.62], "O184": [2.87, 2.33, -5.19], "O224": [5.05, 2.34, -3.07], "O192": [3.24, -5.12, -2.08], "O115": [2.83, -1.12, 6.0], "O258": [5.14, 0.03, -4.54], "O233": [5.28, 4.49, -0.92], "Zn59": [-0.85, -1.89, 7.53], "O121": [-0.51, -4.01, 6.98]}, "top, those over 0.1 Å from the start": {"H262": [0.0, 0.0, 0.0], "O96": [0.05, -1.24, 0.42], "Zn49": [-0.72, 1.51, 0.34], "Zn52": [1.09, -0.54, 1.93], "Zn53": [0.91, 1.74, -1.67], "O102": [2.46, 0.25, 0.84], "H261": [1.66, 0.34, -2.3], "O110": [1.06, 2.75, 0.0], "Zn50": [1.08, -2.8, 0.1], "O228": [-2.11, 1.62, 1.76], "O98": [-1.97, 2.49, -0.9], "O125": [1.92, -2.25, -1.77], "O215": [0.27, 0.13, 3.47], "Hf162": [0.69, -1.4, -3.19], "O103": [-0.6, -3.55, 1.39], "O94": [-0.46, 2.46, -3.03], "O67": [2.25, 2.76, -2.88], "In38": [-3.02, 3.41, 0.83], "Zn44": [0.64, 4.6, 0.13], "O219": [2.24, -0.51, -4.45], "Hf145": [3.38, 1.01, -3.7], "O220": [3.95, -0.48, 3.42], "O186": [-0.11, 5.08, -1.66], "O231": [3.25, 4.36, 0.82], "Ga14": [1.12, -2.35, 5.13], "In32": [3.56, -4.63, 0.27], "Ga10": [5.02, 3.39, 0.67], "O233": [5.37, 4.45, -0.98]}, "end, those over 0.1 Å from the start": {"H262": [-0.4, 0.15, 0.29], "O96": [-0.23, -2.09, 1.26], "Zn49": [-0.79, 1.74, 0.5], "Zn52": [0.65, -0.36, 1.61], "Zn46": [-1.49, -1.6, -0.49], "O99": [-0.92, -0.5, -2.11], "Zn53": [1.0, 2.01, -1.76], "O102": [2.31, 0.35, 0.85], "H261": [1.61, 0.56, -2.32], "O110": [0.92, 2.74, 0.03], "Zn50": [1.16, -2.91, 0.03], "O228": [-2.23, 1.53, 1.85], "O125": [1.8, -1.85, -1.55], "Ga13": [2.42, 2.2, 1.09], "O215": [0.27, 0.19, 3.39], "Hf162": [0.67, -1.3, -3.13], "In39": [3.39, -0.95, -0.42], "O103": [0.01, -4.58, 0.91], "O94": [-0.42, 2.53, -3.08], "Zn54": [-2.2, -2.31, 2.16], "O256": [-0.19, -3.14, -2.91], "O124": [1.66, -2.84, 3.53], "O67": [2.31, 2.91, -2.96], "In38": [-3.22, 3.38, 1.25], "O107": [4.01, 2.54, -0.76], "Zn44": [0.97, 4.8, 0.1], "O225": [4.27, 0.13, -2.01], "Ga1": [0.34, -3.73, 2.54], "Hf169": [-1.68, 4.0, -2.18], "O134": [-1.44, 4.38, 1.43], "O219": [2.24, -0.49, -4.4], "Hf145": [3.42, 1.03, -3.73], "O247": [-0.09, -1.33, -5.08], "O186": [-0.05, 5.03, -1.62], "Ga40": [-0.74, 4.45, 3.1], "O231": [2.96, 4.4, 0.94], "O123": [-3.5, 3.14, 3.42], "Ga14": [0.78, -2.88, 5.18], "In32": [3.74, -4.59, 0.4], "O106": [2.29, -3.64, -4.28], "Ga10": [4.88, 3.49, 0.68], "O184": [2.89, 2.22, -5.22], "O192": [3.16, -5.3, -2.7], "O115": [3.01, -0.9, 6.22], "O233": [4.98, 4.95, -0.83], "O121": [-0.33, -4.06, 6.34]}}, "run_times": ["r²SCAN relaxation in our DFT code (260 atoms): 227 s on 16 vCPUs (AMD EPYC).", "r²SCAN single point with a search for lower states in our DFT code, 5 runs (259 to 261 atoms): 179 to 404 s each on 32 vCPUs (AMD EPYC, Intel Xeon).", "sketches of the reaction's routes from a model of springs: 3 s on 2 vCPUs (Intel Xeon).", "searches for saddles and their ends with a learned potential, and not DFT (261 atoms): 58 s on one shared H100.", "r²SCAN single point in our DFT code, 4 runs (261 atoms): 77 to 154 s each on 16 vCPUs (AMD EPYC, Intel Xeon).", "r²SCAN relaxation of a reaction's end in our DFT code, 7 runs (259 to 261 atoms): 205 to 628 s each on 16 vCPUs (AMD EPYC, Intel Xeon).", "r²SCAN elastic band in our DFT code (261 atoms): 1,353 s on 32 vCPUs (AMD EPYC).", "HSE06 relaxation in our DFT code (260 atoms): 405 s on 32 vCPUs (AMD EPYC).", "HSE06 single point with a search for lower states in our DFT code (260 atoms): 1,134 s on 32 vCPUs (AMD EPYC).", "HSE06 relaxation of a reaction's end in our DFT code, 3 runs (259 to 261 atoms): 27 to 30 s each on one H200.", "HSE06 elastic band in our DFT code (261 atoms): 308 s on one H200.", "HSE06 single point with a search for lower states in our DFT code, 4 runs (259 to 261 atoms): 63 to 71 s each on one H200.", "HISS single point with a search for lower states in our DFT code, 4 runs (259 to 261 atoms): 88 to 101 s each on one H200.", "HISS single point with a search for lower states in our DFT code (260 atoms): 1,857 s on 32 vCPUs (Intel Xeon).", "RPBE single point with a search for lower states in our DFT code, 5 runs (259 to 261 atoms): 111 to 215 s each on 32 vCPUs (AMD EPYC, Intel Xeon).", "r²SCAN+rVV10 single point with a search for lower states in our DFT code, 5 runs (259 to 261 atoms): 129 to 322 s each on 32 vCPUs (AMD EPYC, Intel Xeon).", "r²SCAN displacements of hydrogen in our DFT code, 3 runs (261 atoms): 446 to 1,014 s each on 16 vCPUs (AMD EPYC, Intel Xeon)."]}